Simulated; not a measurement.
{"formula": "K2ReCl6", "space_group": "Fm-3m", "property": "effective masses", "method": {"name": "r²SCAN+rVV10 without spin–orbit coupling or phonons, as the bare bands' conductivity masses, averaged over each edge's carriers at 300 K", "program": "The DFT code and BoltzTraP2 26.3.1", "known_error": "We have no test on magnets, whose masses depend strongly on the functional."}, "notes": ["The distance to the next band is the least at one k-point, among the states within 0.1 eV of the edge.", "The masses are averaged over magnetic domains.", "Spin–orbit coupling on its heavy atoms can change the masses markedly.", "The moments are held in their order, which a real crystal may have lost at 300 K. Another order, even of nearly the same energy, can halve or double a heavy mass.", "The remaining notes are on the crystal's structure and ground state.", "Without a U, the gap in r²SCAN+rVV10 of a compound with moments on an open d shell can be several times too narrow.", "The magnetic orders were compared without spin–orbit coupling, which is strong on Re, and can change which is lowest.", "r²SCAN+rVV10 can choose the wrong magnetic order, or give one to a crystal that really has none."], "values": {"electron_mass_mₑ": 1.7, "electron_density_of_states_mass_mₑ": 2.8, "effective_density_of_conduction_states_at_300_K_per_cm3": 1.2e+20, "distance_to_the_next_conduction_band_of_its_spin_eV": 0.17, "hole_mass_mₑ": 1.8, "hole_density_of_states_mass_mₑ": 3.0, "effective_density_of_valence_states_at_300_K_per_cm3": 1.3e+20, "distance_to_the_next_valence_band_of_its_spin_eV": 0.21}, "structure": {"cell": {"a": 9.73}, "sites": [["K", "8c", 0.25, 0.25, 0.25], ["Re", "4a", 0, 0, 0], ["Cl", "24e", 0.2424, 0, 0]], "relaxed_in": "r²SCAN+rVV10", "starting_structure": "a measured one from the Crystallography Open Database"}, "ground_state": {"method": "r²SCAN+rVV10", "program": "dft", "energy_above_hull_meV_per_atom": 0, "magnetic_order": "antiferromagnetic"}, "notes_on_the_results": {"notes": ["The magnetic cell is twice as large as the crystal's primitive cell. That folds the bands, so the next band can be the same one, brought from another wavevector."]}, "run_times": {"this_property": ["r²SCAN+rVV10 single point with band energies, 6 runs (18 atoms, 108 k-points, spin-polarised): from 9 s (bands at 1 k-point) to 45 s (bands at 320 k-points) on 16 vCPUs (AMD EPYC), summing to 3.0 min.", "BoltzTraP2, band interpolation and Boltzmann transport (18 atoms, 12 bands, 222 irreducible k-points): 4 s on 4 vCPUs (AMD EPYC).", "Together these used 48 vCPU-minutes."]}}